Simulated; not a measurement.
{"formula": "Ag25Bi3O18", "space_group": "P-3", "property": "point defect", "of": {"defect": "F on O's site", "site": ["O", "6g", 0.1564, 0.4646, 0.0556]}, "method": {"name": "r²SCAN supercell at one k-point, searched from several starting structures in PBEsol, corrected for its size, and set against HSE06's band edges", "program": "VASP 6.6.1, with our DFT code for the band edges and the permittivity, and pydefect 0.10.1 for the correction", "known_error": "Twenty donors' levels were 0.15 eV from measured ones on average, but the seven deeper than 0.1 eV were 0.4 off and the worst 1.4; formation energies were 0.5 eV off for Schottky and Frenkel pairs, nearly all in halides, and a like calculation of neutral oxygen vacancies was 0.8 eV off."}, "notes": ["Only the nearest neighbours are listed, so longer bonds may be left out.", "The remaining notes are on the crystal's structure and ground state.", "r²SCAN puts Cu's and Ag's filled d levels too high, so such a compound's gap is typically 0.8 to 1.5 eV too narrow, and can close."], "caution": "Some of these results are doubtful; see the notes after them.", "structure": {"cell": {"a": 11.59, "c": 6.276}, "sites": [["Ag", "1a", 0, 0, 0], ["Ag", "3e", 0.5, 0, 0], ["Ag", "3f", 0.5, 0, 0.5], ["Ag", "6g", 0.0186, 0.2676, 0.1551], ["Ag", "6g", 0.0501, 0.7439, 0.3382], ["Ag", "6g", 0.234, 0.4831, 0.7465], ["Bi", "1b", 0, 0, 0.5], ["Bi", "2d", "1/3", "2/3", 0.2315], ["O", "6g", 0.0756, 0.1715, 0.7032], ["O", "6g", 0.1564, 0.4646, 0.0556], ["O", "6g", 0.1835, 0.6742, 0.4451]], "relaxed_in": "r²SCAN", "starting_structure": "a measured one from the Crystallography Open Database"}, "values": {"host_band_gap_eV": 1.1, "stable_charges": [1, 0], "further_charges_may_be_stable": true, "transition_levels": [{"charges": "+1/0", "above_valence_band_eV": null, "below_conduction_band_eV": null}], "formation_energy_with_fermi_level_at_valence_band_top_eV": {"+1": -0.28, "0": null}, "formation_energy_with_fermi_level_in_mid_gap_eV": 0.26, "growth_for_these_energies": {"chemical_potentials_from_elements_at_0_K_eV": {"F": -2.71, "O": -0.38}, "in_equilibrium_with": ["solid Ag₅BiO₄ from the Materials Project", "solid Ag₃O from the Materials Project", "solid BiOF from the Materials Project"]}}, "ground_state": {"method": "r²SCAN", "program": "our DFT code", "energy_above_hull_meV_per_atom": 0, "magnetic_order": "none"}, "notes_on_the_results": {"notes": ["Charges from +1 to −1 were calculated, in a supercell of 92 atoms whose images lie 11.6 Å apart. There, at one mean-value k-point, away from Γ, VASP relaxed twelve defect structures with PBEsol, and then, with r²SCAN, the best at each charge that the defect held. A relaxation stops, often at its first step in the second functional, once it is predicted to gain under 4 meV more in the first or 8 meV in the second, and that gain is counted. One that runs out of steps may have up to 50 meV left. The size correction (after Kumagai and Oba) uses a static permittivity taken as 14.0 to 14.9 by axis. In our DFT code's perturbation theory with r²SCAN a polar vibration is too near zero in frequency to fix the permittivity, and that vibration is taken as real and very soft. That functional gives this crystal a direct gap of only 0.43 eV, so the permittivity is a rough one, from a coarse k-mesh that avoids the points of high symmetry. Of three sites it is on the one that is lowest at a charge of +1, by 0.19 and 0.51 eV in PBEsol. Its other charges were started only there, and on another site its levels may differ.", "Aligned by the mean electrostatic potential, HSE06's valence-band top lies 0.62 eV below r²SCAN's, and its conduction-band bottom 0.12 eV above r²SCAN's, whose gap is 0.35 eV with the supercell's settings. These values leave out spin–orbit coupling, which hardly changes the ground state's gap. Unless it is said below, a deep level stays put while those edges move, so its depth changes by that edge's shift.", "The level (+1/0) isn't settled: at a charge of 0, not every starting structure settled in the search for a distortion that traps its electron. It isn't known whether the defect can turn negative.", "At a charge of +1, it has 2 Ag at 2.15 to 2.20 Å, where O had 3 Ag at 2.08 to 2.12 Å and 1 Bi at 2.47 Å (of which 1 Ag is now 2.77 Å away and 1 Bi is now 2.72 Å away), and lies 0.4 Å off the site, and 2 Ag atoms have moved 1.1 to 1.3 Å away from the defect's site.", "By these energies the crystal can't form from O₂ at 1000 K and 1 bar (−1.10 eV for O), so the growth that needs the least of that gas is taken, whether or not it is the best.", "At a charge of −1 the extra electrons spread widely from each of the search's usual starting structures that settled in PBEsol, whose conduction band lies too low. So four distorted starting structures were relaxed again at a k-point where that band lies 0.28 eV higher. None gave a settled structure with those electrons localised in the gap. A DX centre isn't ruled out.", "These further numbers aren't settled. A state at a charge of 0 isn't counted, since a carrier might trap itself more deeply. If it is counted, then by r²SCAN's own states, at +1 and 0, (+1/0) lies 0.15 eV below the conduction-band bottom.", "These numbers aren't settled, and are only for information. With the Fermi level at the valence-band top, the formation energy came out at 0.78 eV or less at a charge of 0. A bound isn't a run's energy, but that of the next charge with a weakly bound carrier added.", "With the Fermi level less than 0.28 eV above the valence-band top its energy is below zero, so it would form until it had pushed the Fermi level back.", "The remaining notes are on the crystal's structure and ground state.", "The ground state's band edges weren't searched for again with spin–orbit coupling, so its gap with that may be too wide."]}, "run_times": {"this_property": ["Our DFT code, r²SCAN single point (46 atoms, 16 k-points): 36 s on 4 vCPUs (Intel Xeon 6975P-C).", "Our DFT code, HSE06 single point with band energies (46 atoms, 9 k-points, bands at 1 k-point): 2.6 min on 32 vCPUs (AMD EPYC).", "Our DFT code, r²SCAN single point with band energies (46 atoms, 36 k-points, bands at 4 k-points): 46 s on 4 vCPUs (AMD EPYC 9R45).", "Our DFT code, r²SCAN DFPT permittivity and Born charges with their ground state (46 atoms, 16 k-points): 35 min on 16 vCPUs (AMD EPYC).", "Our DFT code, r²SCAN DFPT Γ-point phonons with their ground state (46 atoms, 16 k-points): 11 h on 16 vCPUs (AMD EPYC).", "pydefect, finite-size charge corrections, 11 runs: 2 to 3 s each on 4 vCPUs, summing to 24 s.", "Its runs, timed or not, include those on the perfect crystal, and any on an element, but not those behind its hull of competing phases."]}}